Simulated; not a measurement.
{"formula": "Y4NiIn", "space_group": "F-43m", "property": "Bader charges", "method": {"name": "r²SCAN, with Bader's analysis of an all-electron density by linearised augmented plane waves (LAPW), on the structure that was relaxed by PAW", "program": "The DFT code, after a first analysis in the DFT code", "known_error": "LAPW is used since a first analysis by PAW showed a very flat density between the atoms. There a small change of the density can create, remove or multiply the electrons outside the atoms, and the DFT code warns that even a small error or strain can change an atom's charge by over 1 e. We give no figure for LAPW's own error, and these values are for one functional, one volume and one k-mesh, and for its default basis. A larger basis can still change or remove a faint maximum."}, "notes": ["Sites are numbered by element in the order of the structure's list, and are given only where an element's atoms differ by 0.05 e or more.", "A Bader charge is not an oxidation state: in a salt it's usually smaller, and in an alloy it also counts how the atoms share the space.", "Our own script averages the atoms' charges, and gives any maximum of the density on a bond between two like atoms of a non-metal or metalloid to those atoms.", "Electrons between the atoms, as in an electride, count as an atom's unless the density has a maximum there."], "structure": {"cell": {"a": 13.604}, "sites": [["Y", "16e", 0.0984, 0.0984, 0.0984], ["Y", "24f", 0.3114, 0, 0], ["Y", "24g", 0.5613, 0.25, 0.25], ["Ni", "16e", 0.8924, 0.8924, 0.8924], ["In", "16e", 0.3327, 0.3327, 0.3327]], "relaxed_in": "r²SCAN", "starting_structure": "a calculated one from the Alexandria database"}, "values": {"mean_charges_e": {"Y": 1.14, "Ni": -2.55, "In": -1.72}, "charges_of_unlike_sites_e": {"Y1": 1.34, "Y2": 0.93, "Y3": 1.21}, "mean_basin_volumes_Å3": {"Y": 21.3, "Ni": 32.2, "In": 37.1}, "electrons_outside_the_atoms_per_formula_unit": 0.28}, "ground_state": {"method": "r²SCAN", "program": "dft", "energy_above_hull_meV_per_atom": 13, "magnetic_order": "none"}, "notes_on_the_results": {"notes": ["The density has maxima away from the nuclei, whose 0.28 electrons per formula unit belong to no atom.", "Those maxima are faint: on the way to a nearby nucleus the density falls by at most 0.94%. The charges of a formula unit's atoms add up to the electrons outside the atoms, and so depend on them too.", "Without the faint maxima, the charge of one of Y's sites would be about 0.11 e lower, by a rough estimate that shares each maximum equally among its nearest atoms.", "A run by PAW on the same build, with a cutoff of 700 eV, has 0.27 electrons per formula unit outside the atoms, and the same charges within 0.02 e."]}, "run_times": {"this_property": ["r²SCAN single point with Bader charges (24 atoms, 5×5×5 k-mesh): 2.5 min on 4 vCPUs (Intel Xeon).", "r²SCAN all-electron LAPW single point with Bader charges (24 atoms, 5×5×5 k-mesh): 4.7 min on 4 vCPUs (Intel Xeon).", "r²SCAN single point with Bader charges (24 atoms, 5×5×5 k-mesh, 700 eV cutoff): 49 s on 4 vCPUs (Intel Xeon).", "Together these used 32 vCPU-minutes."]}}